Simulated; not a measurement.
{"formula": "Ag3SiF8", "space_group": "C222", "property": "electric field gradients and quadrupole couplings", "method": {"name": "r²SCAN", "program": "dft", "known_error": "In our tests on 74 crystals, none a known magnet or with a U, 83 quadrupole couplings lay typically 10% from the measured ones, but small ones can be far off, and in four salts with nearly degenerate d orbitals Fe's Mössbauer splittings were mostly 1.6 to 3 times too large."}, "notes": ["The gradients are for atoms at rest. Vzz is the tensor's principal value of largest size. A site's number counts its element's sites in the structure's order.", "The gradients are those of the magnetic state, whose order, uneven filling of the orbitals or slight distortion can give a site a gradient or an asymmetry that the structure's symmetry forbids. Where it makes a site's atoms differ, the largest is given.", "The remaining notes are on the crystal's structure and ground state.", "Without a U, r²SCAN can turn an insulating oxide or halide with moments into a metal.", "r²SCAN can give a metal moments that are too large, or that the real one lacks, and can choose the wrong order."], "caution": "Some of these results are doubtful; see the notes after them.", "structure": {"cell": {"a": 5.55, "b": 10.488, "c": 6.731}, "sites": [["Ag", "2a", 0, 0, 0], ["Ag", "4k", 0.25, 0.25, 0.7534], ["Si", "2d", 0, 0, 0.5], ["F", "4g", 0, 0.206, 0], ["F", "4h", 0, 0.1652, 0.5], ["F", "8l", 0.2143, 0.0032, 0.6771]], "relaxed_in": "r²SCAN", "starting_structure": "a calculated one from the Alexandria database"}, "values": {"sites": {"Ag1": {"Vzz_1e21_V_per_m2": 3.14, "asymmetry": 0.02, "Vzz_axis": "along a"}, "Ag2": {"Vzz_1e21_V_per_m2": 2.53, "asymmetry": 0.25, "Vzz_axis": "at 56° to its shortest bond (to F)"}, "Si": {"Vzz_1e21_V_per_m2": 2.02, "asymmetry": 0.08}, "F1": {"Vzz_1e21_V_per_m2": -11.3, "asymmetry": 0.62}, "F2": {"Vzz_1e21_V_per_m2": 10.1, "asymmetry": 0.88}, "F3": {"Vzz_1e21_V_per_m2": 11.1, "asymmetry": 0.01}}}, "ground_state": {"method": "r²SCAN", "program": "dft", "energy_above_hull_meV_per_atom": 63, "magnetic_order": "ferromagnetic", "kind_of_order_is_decided_in_this_method": false}, "notes_on_the_results": {"notes": ["By Löwdin's projections, Ag1's d orbitals hold 9.72 electrons, and dxy + dx²−y² − (dxz + dyz)/2 − dz² is −0.18, with z along the axis of Vzz; Ag2's d orbitals hold 9.75 electrons, and dxy + dx²−y² − (dxz + dyz)/2 − dz² is −0.01, with z along the axis of Vzz. These counts move charge from anions to cations, so they compare only between sites with like neighbours, and to about 0.03 electron. A positive imbalance makes Vzz more positive, but uneven p orbitals, which aren't counted, often outweigh it.", "At Si, F1, F2 and F3, a coarser mesh of k-points may change the gradient by up to a quarter, or by 0.04 × 10²¹ V/m² where it is small.", "Where the asymmetry is near 1, Vzz's sign and axis say little.", "The remaining notes are on the crystal's structure and ground state.", "The magnetic order is undecided, since the lowest states are too close to rank with confidence.", "The ground state's Fermi level lies about 0.5 eV below a gap of about 2.1 eV, with 1 hole between them for every 12 atoms."]}, "run_times": {"this_property": ["r²SCAN single point with electric field gradients, 2 runs (12 atoms, spin-polarised): 39 s (480 k-points) and 71 s (960 k-points) on 16 vCPUs (AMD EPYC).", "r²SCAN single point (12 atoms, 480 k-points, spin-polarised): 54 s on 16 vCPUs (AMD EPYC).", "Together these used 44 vCPU-minutes."]}}